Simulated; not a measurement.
{"formula": "CrTaF6", "space_group": "I4/mmm", "property": "surface energy and band edges", "of": {"face": "(0 0 1)", "termination": "F, with CrTaF4 at 1.91 Å beneath it as cut"}, "method": {"name": "r²SCAN on a slab, with HSE06 for the band edges that are marked so", "program": "dft", "known_error": "Magnets with a gap are untested, and on ten faces of other crystals ionisation energies were on average 0.8 eV too low in r²SCAN and 0.4 eV off in HSE06, and up to 1.7 and 1.1 too low."}, "notes": ["The slab was started in the crystal's magnetic order, and no other was tried at the face.", "The band edges are the crystal's own, and leave out the face's states in the gap.", "The moments are sizes, for each element's outermost atoms, however deep those lie. Each is within a sphere whose radius is about 0.4 of its atom's shortest bond, so a change in that bond at the face changes the value by that alone.", "The cut breaks 6.3 Cr–F (2.40 Å) bonds per nm², for the two new faces together.", "The slab's atoms weren't shaken in DFT, so any distortion that orders the orbitals at the face may have been missed. In our tests with a U on six faces whose ions have a choice of orbitals, shaking lowered two surface energies, by 12 and 23%.", "The slab is bare and stoichiometric. A learned potential (PET-OMat) chose its cut and starting positions, from which r²SCAN relaxed it, with its middle held. A reconstruction may have been missed.", "The values leave out spin–orbit coupling.", "The remaining notes are on the crystal's structure and ground state.", "The magnetic orders were compared without spin–orbit coupling, which is strong on Ta, and can change which is lowest.", "r²SCAN can choose the wrong magnetic order, or give one to a crystal that really has none.", "r²SCAN puts the magnetic metals Cr, Fe and Co too low in energy beside many of their compounds, so this crystal's energy above the hull may be too high."], "caution": "Some of these results are doubtful; see the notes after them.", "structure": {"cell": {"a": 5.647, "c": 8.63}, "sites": [["Cr", "2a", 0, 0, 0], ["Ta", "2b", 0, 0, 0.5], ["F", "4e", 0, 0, 0.2784], ["F", "8h", 0.2471, 0.2471, 0]], "relaxed_in": "r²SCAN", "starting_structure": "a calculated one from the Alexandria database", "slab": {"atoms": 48, "thickness_A": 25.9, "surface_cell": {"a": 5.65, "b": 5.65, "gamma": 90.0}}}, "values": {"surface_energy_J_per_m2": 0.11, "ionisation_energy_eV": 4.21, "electron_affinity_eV": 3.68, "ionisation_energy_hse06_eV": 4.98, "electron_affinity_hse06_eV": 2.68, "gap_at_face_eV": 0.41, "empty_surface_states_below_conduction_bottom_eV": 0.12, "tensile_surface_stress_averaged_over_directions_N_per_m": 0.3, "outer_atoms_move_out_from_slab_middle_A": {"F": -0.04}, "moment_within_spheres_of_topmost_atoms_μB": {"Cr": 3.03, "Ta": 0.35}, "their_moment_within_spheres_in_the_crystal_μB": {"Cr": 3.09, "Ta": 0.38}}, "ground_state": {"method": "r²SCAN", "program": "dft", "energy_above_hull_meV_per_atom": 108, "magnetic_order": "antiferromagnetic", "kind_of_order_is_decided_in_this_method": false}, "notes_on_the_results": {"notes": ["The face is weakly bound and r²SCAN lacks long-range dispersion forces, so its surface energy may be too low.", "In r²SCAN+U (U = 1 eV on Cr) the crystal has a gap of 0.23 eV. Here it's relaxed and cut without the U, which our slabs keep only for closed shells, or for magnets with a clear gap. The slab's d or f electrons may still have settled in other orbitals than the crystal's, which isn't checked directly.", "The remaining notes are on the crystal's structure and ground state.", "The crystal's relaxation began in space group Fm-3m with 8 atoms in the primitive cell, and didn't keep that symmetry.", "The magnetic order is undecided, since the states that were compared may fill their orbitals differently.", "Against the structure on which the magnetic orders were first compared, the lowest one's relaxation strains the crystal by up to 5.0% and shifts atoms by up to 0.17 Å.", "Without a U, the gap in r²SCAN of a compound with moments on an open d shell can be several times too narrow."]}, "run_times": {"this_property": ["The learned potential PET-OMat, first guess at the structure, which DFT may not use (16 atoms): 12 s on 4 vCPUs (AMD EPYC).", "The learned potential PET-OMat, screening and relaxations of candidate slabs, 3 runs (at most 96 atoms): from 2.7 min (1 face) to 13 min (12 faces) on 16 vCPUs (AMD EPYC), summing to 20 min.", "r²SCAN relaxation in a fixed cell, 12 runs (spin-polarised, cell with vacuum): from 36 s (32 atoms, 16 k-points, 6 steps) to 24 min (96 atoms, 20 k-points, 11 steps) on 16 vCPUs, summing to 84 min.", "r²SCAN single point, 18 runs (spin-polarised): from 16 s (32 atoms, 25 k-points, cell with vacuum) to 8.4 min (64 atoms, 35 k-points, cell with vacuum) on 16 vCPUs, summing to 52 min.", "r²SCAN single point, 4 runs (spin-polarised): from 14 s (16 atoms, 100 k-points) to 39 s (32 atoms, 9 k-points, cell with vacuum) on 4 vCPUs (Intel Xeon), summing to 1.8 min.", "r²SCAN single point with band energies, 5 runs (spin-polarised, cell with vacuum): from 30 s (48 atoms, 25 k-points, bands at 17 k-points) to 13 min (80 atoms, 60 k-points, bands at 18 k-points) on 16 vCPUs, summing to 30 min.", "r²SCAN single point with band energies, 2 runs (16 atoms, bands at 1 k-point, spin-polarised): 11 s (32 k-points) and 14 s (64 k-points) on 4 vCPUs (Intel Xeon).", "HSE06 single point with band energies (16 atoms, 32 k-points, bands at 1 k-point, spin-polarised): 21 s on 16 vCPUs (Intel Xeon).", "HSE06 single point, 4 runs (spin-polarised, cell with vacuum): from 3.0 min (32 atoms, 9 k-points) to 7.5 min (64 atoms, 6 k-points) on 16 vCPUs, summing to 20 min.", "HSE06 single point (64 atoms, 6 k-points, spin-polarised, cell with vacuum): 8.2 min on 32 vCPUs (Intel Xeon).", "Together these used 60 vCPU-hours.", "These runs were for 5 cuts of its faces together."]}}